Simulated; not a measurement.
{"material": "amorphous SiO₂/largely crystalline HfO₂ with an oxide layer of 50% Dy and 50% Gd", "family": "dipole layers between amorphous silica and largely crystalline hafnia", "design": {"dopant": "Dy", "codopant": "Gd", "share": 50}, "added_cations_1e14_per_cm2": {"Dy": 3.63, "Gd": 3.63}, "method": "Learned potentials made this structure. NEP89 quenched the two films, and PET-MAD relaxed them, and then, with every mass set to 25 u, melted the middle of the stack at 5000 K, held it at 3200 K for 4.5 ps, cooled it to 1400 K in 9 ps and then to 100 K, and relaxed it. r²SCAN in VASP at 420 eV (PAW, Γ point, dipole correction) then relaxed it for up to 12 steps, towards 0.12 eV/Å. Atoms tagged 0 stayed where the potentials put them, and those tagged 2 moved as one body. A threshold shift is the vacuum step of a blank, which is the same stack with a layer of HfO₂, less this stack's. The learned potential is poor for open 4f shells, so it melted Y in place of Dy, and only the DFT relaxation tells the two apart. There Dy is trivalent, with its 4f electrons held in the core, so their levels are left out of the gap. The learned potential is poor for open 4f shells, so it melted Y in place of Gd, and only the DFT relaxation tells the two apart. There Gd is trivalent, with its 4f electrons held in the core, so their levels are left out of the gap. Our DFT code has no PAW file of Eu, Gd or Yb with 4f in the core, so VASP calculated these cells. The undoped ones are our DFT code's.", "check_against_measurements": "This method missed its check: for six elements, differences between mean shifts were 0.32 V off, where 0.25 was allowed and predicting no change gives 0.44. That supports a large change's direction, and not its size. The other quantities are unchecked. Measured with Dy alone, in other stacks: about −0.25 V from a 1 nm cap, of which an unknown share reached the interface (Van Elshocht et al., Journal of Vacuum Science and Technology B 27, 209, 2009). Measured with Gd alone, in other stacks: about −0.35 V from a cap of unknown dose, though +0.11 V without the gate's silicon overlayer (Caraveo-Frescas et al., Applied Physics Letters, 2012).", "limits": "There is no silicon channel, gate metal or fixed charge, and the layer was put at the interface by hand. The potentials have no explicit long-range electrostatics. PET-MAD's energies favour large dipoles more than r²SCAN's do, so it probably exaggerates differences between layers. The slab's free faces can set its gap. The melt's height is fixed by an assumed volume for each oxide, which the added thickness mostly repeats.", "note": "This is one small glass. Its step scatters from glass to glass by 0.6 to 1.2 V, depending on the layer, so only the mean of many is a prediction. A state's shares are of its weight inside VASP's PAW spheres, and another division would give other shares.", "caution": "Some of these results are doubtful; see the notes after them.", "zero_of_the_shifts": "The blank only adds HfO₂ to HfO₂, which should shift nothing, yet its vacuum step lies 0.26 ± 0.05 V from that of the stack with no layer, for an unknown cause. So the zero of these shifts is unsure by about that much, and those from the blank were mostly more negative than the measured ones.", "threshold_shift_of_all_cells_V": {"mean": -0.397, "standard_error": 0.07, "cells": 128, "mean_from_the_stack_with_no_layer": -0.133}, "r2SCAN": {"vacuum_step_hafnia_less_silica_eV": -1.833, "slab_gap_eV": 4.177, "highest_filled_state_shares": {"O": 0.91, "Si": 0.0, "Hf": 0.01, "Gd": 0.04, "Dy": 0.04}, "lowest_empty_state_shares": {"O": 0.14, "Si": 0.0, "Hf": 0.86, "Gd": 0.0, "Dy": 0.0}, "threshold_shift_V": 0.189, "largest_force_left_eV_per_angstrom": 0.072, "dopants": {"Dy": {"effective_coordination_number": 5.5, "oxygen_bond_angstrom": 2.273, "share_of_its_oxygens_on_Si": 0.29, "share_of_its_oxygens_on_Hf": 0.62}, "Gd": {"effective_coordination_number": 5.64, "oxygen_bond_angstrom": 2.316, "share_of_its_oxygens_on_Si": 0.5, "share_of_its_oxygens_on_Hf": 0.45}}, "Si_O_Si_bridges": 42, "oxygens_on_one_Si": 12, "O_O_bonds": 0}, "structure_from_the_learned_potentials": {"cell_angstrom": [10.5, 10.5, 29.0], "elements": "O Si Si O O Si Si O O Si O O Si O O O O O Si O O O O O O O O O Si O O Si O O O Si Si O O O Si O O O Si O O Si O O Si Si Si O Si O O O O Si O O Si Si Si O Si Si O O O O O O Hf O Hf Hf O O O O Hf Hf O Hf O O O O O O Hf Hf O O Hf Hf O O Hf O O Hf Hf O O O O Hf Hf O O Hf O O Hf O O O O O Hf O O Hf O Hf O Hf O O O O Hf O O O Hf O O O O Hf Gd Dy O Dy O O O O Dy Gd O Gd Gd O O O O O O Dy", "tags": "01110100000101101000111101010101000000001111011110100011100101011101100111221122212122111222121122112212222111121121112212121211122222121122112111111111111111111111", "positions_angstrom": [[0.079, 10.281, 7.658], [8.655, 4.624, 11.269], [6.712, 6.295, 10.058], [1.204, 3.615, 9.823], [1.404, 2.57, 7.454], [6.856, 3.377, 9.127], [5.028, 10.358, 7.022], [2.867, 2.865, 5.344], [10.083, 4.404, 7.678], [9.795, 4.608, 6.066], [2.537, 8.238, 8.426], [8.302, 3.494, 10.095], [1.362, 2.436, 5.833], [0.289, 9.018, 10.06], [0.852, 1.116, 14.548], [9.0, 10.304, 5.499], [6.519, 7.597, 9.083], [5.268, 10.115, 8.601], [1.043, 3.939, 8.254], [8.203, 4.44, 5.715], [7.901, 9.757, 9.545], [8.236, 6.045, 10.608], [1.276, 10.485, 12.191], [1.27, 2.623, 12.358], [4.459, 1.349, 6.719], [0.272, 8.048, 12.488], [0.972, 0.906, 5.442], [5.889, 6.565, 11.422], [0.024, 10.211, 6.02], [10.199, 4.587, 11.662], [4.045, 9.175, 6.489], [7.688, 3.221, 13.898], [6.815, 3.069, 7.498], [0.403, 8.743, 5.499], [2.076, 5.134, 7.859], [9.358, 0.05, 8.71], [3.682, 5.298, 8.081], [0.218, 3.483, 5.306], [10.279, 6.094, 5.616], [7.656, 1.917, 5.379], [5.078, 7.889, 11.938], [1.605, 8.018, 14.849], [6.334, 3.501, 14.752], [3.29, 1.352, 13.531], [0.621, 7.326, 6.239], [3.781, 5.547, 9.69], [7.834, 4.267, 12.637], [1.75, 1.251, 13.121], [5.689, 9.15, 11.005], [2.228, 7.192, 6.029], [0.185, 7.631, 14.056], [4.264, 2.882, 6.19], [7.805, 0.562, 6.244], [8.265, 0.832, 7.789], [0.08, 9.466, 11.699], [6.249, 2.142, 9.916], [6.321, 4.929, 9.256], [6.435, 10.212, 6.24], [4.238, 3.925, 7.447], [2.805, 6.199, 10.825], [4.31, 6.599, 7.327], [1.413, 6.692, 10.146], [3.308, 7.849, 7.038], [1.14, 3.921, 11.415], [1.084, 7.895, 9.122], [9.779, 0.991, 9.909], [7.058, 3.302, 5.927], [6.338, 9.182, 9.491], [3.524, 7.444, 11.573], [5.545, 3.432, 5.31], [0.199, 7.421, 7.824], [9.129, 10.054, 12.177], [9.804, 7.275, 19.989], [6.935, 4.92, 17.787], [4.249, 3.718, 22.168], [0.367, 3.721, 23.643], [5.826, 8.762, 19.588], [3.254, 7.127, 18.198], [5.664, 5.473, 21.686], [3.135, 5.468, 21.88], [2.809, 0.217, 23.691], [9.542, 5.37, 18.092], [6.913, 1.968, 23.269], [0.532, 5.534, 19.458], [8.386, 5.469, 21.881], [6.914, 8.967, 23.269], [1.784, 1.634, 17.668], [1.838, 0.203, 19.753], [1.825, 5.714, 17.636], [8.058, 7.217, 23.693], [5.618, 3.721, 23.641], [5.662, 1.971, 21.683], [5.648, 2.142, 19.58], [1.664, 8.966, 23.27], [6.683, 7.309, 16.262], [4.342, 2.067, 17.952], [1.664, 5.467, 23.271], [4.25, 7.219, 22.17], [4.567, 8.866, 18.03], [9.77, 3.7, 20.087], [1.663, 1.968, 23.269], [0.368, 0.221, 23.642], [2.022, 8.942, 17.872], [9.501, 3.718, 22.169], [9.5, 7.22, 22.169], [0.367, 7.223, 23.645], [0.413, 1.972, 21.685], [9.938, 9.059, 17.852], [9.804, 2.285, 17.925], [8.382, 3.712, 18.579], [5.768, 5.361, 19.573], [3.136, 8.967, 21.881], [4.345, 5.296, 18.118], [2.828, 3.612, 17.596], [8.059, 0.217, 23.692], [7.314, 9.441, 18.44], [8.689, 0.305, 18.088], [4.478, 3.695, 20.095], [2.808, 7.215, 23.693], [3.135, 1.97, 21.88], [7.29, 1.81, 18.386], [8.385, 8.969, 21.881], [3.306, 0.174, 18.176], [2.81, 3.718, 23.694], [4.462, 7.162, 19.996], [9.499, 0.219, 22.168], [4.782, 0.232, 19.896], [10.42, 2.38, 15.878], [1.279, 3.734, 16.168], [4.249, 0.219, 22.168], [5.617, 0.223, 23.642], [0.415, 5.473, 21.686], [8.386, 1.97, 21.879], [5.617, 7.222, 23.644], [0.654, 8.885, 19.53], [0.414, 8.972, 21.685], [1.8, 7.182, 19.702], [6.94, 7.06, 19.493], [6.914, 5.467, 23.27], [5.664, 8.972, 21.686], [7.007, 3.746, 20.036], [1.71, 3.724, 19.378], [8.06, 3.717, 23.693], [0.708, 1.951, 19.526], [0.923, 9.671, 16.021], [5.055, 8.747, 15.594], [3.803, 6.896, 16.141], [2.0, 5.729, 15.345], [9.644, 8.648, 14.829], [5.24, 8.209, 13.481], [3.467, 0.006, 16.164], [3.804, 3.93, 15.828], [8.284, 7.266, 17.78], [7.954, 1.23, 10.997], [6.232, 0.102, 15.174], [4.663, 1.731, 15.128], [5.581, 5.33, 16.102], [8.965, 3.263, 14.942], [9.321, 0.524, 16.143], [7.732, 1.732, 13.206], [0.097, 6.068, 14.36], [2.319, 4.995, 11.838], [9.712, 0.325, 19.882], [8.195, 10.294, 14.294]]}, "structure_after_r2SCAN": {"cell_angstrom": [10.5, 10.5, 29.0], "elements": "O Si Si O O Si Si O O Si O O Si O O O O O Si O O O O O O O O O Si O O Si O O O Si Si O O O Si O O O Si O O Si O O Si Si Si O Si O O O O Si O O Si Si Si O Si Si O O O O O O Hf O Hf Hf O O O O Hf Hf O Hf O O O O O O Hf Hf O O Hf Hf O O Hf O O Hf Hf O O O O Hf Hf O O Hf O O Hf O O O O O Hf O O Hf O Hf O Hf O O O O Hf O O O Hf O O O O Hf Gd Dy O Dy O O O O Dy Gd O Gd Gd O O O O O O Dy", "tags": "01110100000101101000111101010101000000001111011110100011100101011101100111221122212122111222121122112212222111121121112212121211122222121122112111111111111111111111", "positions_angstrom": [[0.079, 10.281, 7.658], [8.657, 4.64, 11.128], [6.741, 6.318, 9.926], [1.26, 3.612, 9.805], [1.404, 2.57, 7.454], [6.806, 3.418, 9.085], [5.028, 10.358, 7.022], [2.867, 2.865, 5.344], [10.083, 4.404, 7.678], [9.795, 4.608, 6.066], [2.537, 8.238, 8.426], [8.287, 3.519, 9.962], [1.362, 2.436, 5.833], [0.202, 9.035, 9.937], [0.9, 1.09, 14.322], [9.0, 10.304, 5.499], [6.54, 7.617, 8.964], [5.268, 10.115, 8.601], [1.043, 3.939, 8.254], [8.203, 4.44, 5.715], [7.923, 9.735, 9.492], [8.263, 6.067, 10.468], [1.22, 10.436, 12.013], [1.212, 2.621, 12.27], [4.459, 1.349, 6.719], [0.111, 8.003, 12.279], [0.972, 0.906, 5.442], [5.91, 6.543, 11.29], [0.024, 10.211, 6.02], [10.188, 4.606, 11.541], [4.045, 9.175, 6.489], [7.674, 3.223, 13.747], [6.815, 3.069, 7.498], [0.403, 8.743, 5.499], [2.076, 5.134, 7.859], [9.358, 0.05, 8.71], [3.682, 5.298, 8.081], [0.218, 3.483, 5.306], [10.279, 6.094, 5.616], [7.656, 1.917, 5.379], [5.126, 7.864, 11.827], [1.48, 7.932, 14.528], [6.28, 3.52, 14.508], [3.315, 1.298, 13.185], [0.621, 7.326, 6.239], [3.765, 5.533, 9.695], [7.816, 4.248, 12.467], [1.755, 1.207, 12.894], [5.716, 9.133, 10.928], [2.228, 7.192, 6.029], [0.024, 7.519, 13.824], [4.264, 2.882, 6.19], [7.805, 0.562, 6.244], [8.265, 0.832, 7.789], [-0.018, 9.459, 11.561], [6.155, 2.235, 9.912], [6.299, 4.974, 9.141], [6.435, 10.212, 6.24], [4.238, 3.925, 7.447], [2.798, 6.209, 10.814], [4.31, 6.599, 7.327], [1.415, 6.73, 10.151], [3.308, 7.849, 7.038], [1.132, 3.94, 11.373], [1.076, 7.905, 9.097], [9.77, 1.015, 9.898], [7.058, 3.302, 5.927], [6.366, 9.181, 9.422], [3.552, 7.436, 11.558], [5.545, 3.432, 5.31], [0.199, 7.421, 7.824], [9.045, 10.038, 12.065], [9.757, 7.305, 19.536], [6.92, 5.002, 17.349], [4.213, 3.754, 21.687], [0.332, 3.757, 23.162], [5.791, 8.787, 19.144], [3.198, 7.15, 17.791], [5.629, 5.509, 21.204], [3.099, 5.504, 21.399], [2.773, 0.253, 23.21], [9.516, 5.398, 17.651], [6.877, 2.003, 22.788], [0.493, 5.55, 19.008], [8.35, 5.505, 21.4], [6.878, 9.003, 22.788], [1.755, 1.683, 17.294], [1.785, 0.235, 19.343], [1.803, 5.716, 17.242], [8.023, 7.253, 23.212], [5.582, 3.757, 23.16], [5.626, 2.007, 21.202], [5.614, 2.182, 19.108], [1.628, 9.002, 22.789], [6.615, 7.446, 15.97], [4.317, 2.091, 17.474], [1.628, 5.503, 22.79], [4.215, 7.254, 21.689], [4.493, 8.907, 17.648], [9.709, 3.736, 19.62], [1.628, 2.003, 22.788], [0.332, 0.257, 23.161], [1.99, 8.959, 17.516], [9.465, 3.754, 21.688], [9.464, 7.256, 21.688], [0.331, 7.259, 23.164], [0.377, 2.008, 21.204], [9.9, 9.112, 17.473], [9.769, 2.284, 17.532], [8.338, 3.751, 18.106], [5.753, 5.408, 19.11], [3.1, 9.003, 21.4], [4.322, 5.346, 17.688], [2.803, 3.669, 17.217], [8.023, 0.253, 23.21], [7.268, 9.509, 18.048], [8.646, 0.341, 17.69], [4.438, 3.721, 19.61], [2.773, 7.251, 23.212], [3.099, 2.006, 21.399], [7.261, 1.852, 17.951], [8.35, 9.005, 21.4], [3.24, 0.209, 17.804], [2.774, 3.753, 23.213], [4.427, 7.19, 19.552], [9.464, 0.255, 21.686], [4.734, 0.285, 19.45], [10.423, 2.376, 15.562], [1.245, 3.746, 15.813], [4.213, 0.255, 21.687], [5.581, 0.258, 23.16], [0.379, 5.509, 21.205], [8.35, 2.005, 21.398], [5.581, 7.257, 23.163], [0.614, 8.898, 19.111], [0.378, 9.007, 21.204], [1.746, 7.19, 19.283], [6.898, 7.105, 19.053], [6.878, 5.503, 22.789], [5.628, 9.007, 21.205], [6.962, 3.788, 19.553], [1.654, 3.758, 18.964], [8.024, 3.753, 23.212], [0.663, 1.986, 19.101], [0.894, 9.656, 15.664], [4.964, 8.83, 15.341], [3.714, 6.96, 15.762], [1.98, 5.686, 14.933], [9.486, 8.488, 14.65], [5.398, 8.159, 13.349], [3.358, 0.002, 15.811], [3.721, 4.022, 15.438], [8.279, 7.309, 17.364], [7.886, 1.28, 10.919], [6.143, 0.156, 14.95], [4.612, 1.784, 14.86], [5.545, 5.452, 15.659], [8.914, 3.341, 14.812], [9.268, 0.523, 15.754], [7.757, 1.714, 13.12], [-0.012, 5.951, 14.086], [2.289, 5.027, 11.86], [9.663, 0.37, 19.468], [8.059, 10.156, 14.089]]}, "notes_on_the_results": {"known_limit": "Where our DFT code holds a lanthanide's 4f shell in the core, it uses pslibrary's PAW files with an added f projector. That projector was set by agreement with VASP, so a repeat in VASP isn't wholly independent. "}, "run_times": ["melt and quench of 2 cells with the learned potential PET-MAD, 64 runs (164 atoms): 2,118 to 5,476 s each on 4 vCPUs (AMD EPYC, Intel Xeon).", "r²SCAN relaxation in VASP, 128 runs (164 atoms): 1,031 to 5,583 s each on 16 vCPUs (AMD EPYC, Intel Xeon).", "HSE06 single point in VASP, 4 runs (164 atoms): 1,487 to 2,239 s each on 16 vCPUs (AMD EPYC)."]}